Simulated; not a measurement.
{"formula": "LiMnGe2O6", "space_group": "C2/c", "property": "magnetic ground state among collinear orders", "method": {"name": "r²SCAN+U (U = 1.7 eV on Mn)", "program": "dft", "known_error": "On oxides and halides with a U in our tests, it told rightly whether a magnet has a net moment or is an antiferromagnet in 158 of 184, missed measured ordered moments by 0.3 μB on average, and gave an order to 10 of 11 that really have none. Its competing phases and elements may have used any of our builds. Put on one zero, their energies agreed within 0.13 meV per atom in nine of ten, but about one magnetic run in fifty ended in another state."}, "notes": ["The moments are spins alone, and a site's is that within a sphere whose radius is about 0.4 of its atom's shortest bond.", "A label such as O1 counts that element's sites, in the structure's order.", "In our tests on oxides, the gap in r²SCAN with a U missed measured ones by 0.5 eV on average, and was about as often too wide as too narrow."], "caution": "Some of these results are doubtful; see the notes after them.", "values": {"magnetic_order": "antiferromagnetic", "kind_of_order_is_decided_in_this_method": true, "net_moment_μB_per_formula_unit": 0.0, "site_moments_μB": {"Mn": [3.28, -3.28], "O1": [0.06, -0.06]}, "list_of_orders": [{"order": "the ground state's order (spins opposed in all of the Mn–Mn pairs at 3.15 Å and half at 5.66 Å)", "energy_meV_per_magnetic_atom": -1.6}, {"order": "spins opposed in half of the Mn–Mn pairs at 3.15 Å and 3/4 at 5.66 Å", "energy_meV_per_magnetic_atom": -0.9}, {"order": "parallel spins", "energy_meV_per_magnetic_atom": 0}, {"order": "spins opposed in all of the Mn–Mn pairs at 3.15 Å and 1/4 at 5.66 Å", "energy_meV_per_magnetic_atom": 0.1}]}, "structure": {"cell": {"a": 9.919, "b": 8.434, "c": 5.666, "beta": 108.06}, "sites": [["Li", "4e", 0, 0.2205, 0.25], ["Mn", "4e", 0, 0.5817, 0.25], ["Ge", "8f", 0.2062, 0.0916, 0.7392], ["O", "8f", 0.1084, 0.4071, 0.1678], ["O", "8f", 0.1335, 0.0261, 0.4273], ["O", "8f", 0.1417, 0.2822, 0.7141]], "relaxed_in": "r²SCAN+U (U = 1.7 eV on Mn)", "starting_structure": "a calculated one from the Alexandria database"}, "ground_state": {"method": "r²SCAN+U", "program": "dft", "energy_above_hull_meV_per_atom": 26}, "notes_on_the_results": {"notes": ["By their coarse meshes of k-points, the list's energies can be several meV off.", "Spins are opposed in all of the Mn–Mn pairs at 3.15 Å. The spins form alternating (001) layers, 2.7 Å apart.", "This is the lowest state found from ten collinear starts. The list's distances and energies, per Mn, are from rougher runs with fewer k-points, on the structure relaxed from parallel spins. With the full k-points, and relaxed only where that promised a gain, this state lies 1.5 meV per Mn below parallel spins. Relaxing this order promised next to no gain, so its structure is the one to which the parallel start relaxed. The list leaves out further states, from +0.3 up.", "The electrons with a U may settle in several states, and this is the lowest that a search found in this cell."]}}